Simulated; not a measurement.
{"formula": "NiVTe2", "space_group": "Cmce", "property": "relaxed structure and formation energy", "method": {"name": "r²SCAN+rVV10", "program": "dft", "known_error": "On layered crystals in our tests, it missed measured formation enthalpies by 0.08 eV per atom and volumes by 1.9% on average. Its competing phases and elements may have used any of our builds. Put on one zero, their energies agreed within 0.13 meV per atom in nine of ten, but about one magnetic run in fifty ended in another state."}, "notes": ["The values with spin–orbit coupling rest on a further run, with no atom moved and the spins started along c. All the others leave it out.", "The hull is built from a list of measured and predicted phases of these elements, in the same method. Most of those were relaxed by a learned potential and then loosely by DFT, which in a few left the potential's cell as it was.", "In our tests the cohesive energies of 22 transition metals missed by 0.4 eV per atom on average, and a compound carries its elements' errors in proportion.", "A label such as Te1 counts that element's sites, in the structure's order.", "The formation energy is relative to ferromagnetic fcc Ni, bcc V and trigonal Te.", "r²SCAN+rVV10 can give a metal moments that are too large, or that the real one lacks, and can choose the wrong order."], "caution": "Some of these results are doubtful; see the notes after them.", "values": {"formation_energy_eV_per_atom": -0.408, "energy_above_hull_meV_per_atom": 13, "cohesive_energy_eV_per_atom": 4.12, "band_gap_eV": 0.0, "states_at_fermi_level_per_eV_per_atom": 0.27, "unenhanced_sommerfeld_coefficient_mJ_per_K2_per_mol_of_atoms": 0.64, "density_g_per_cm3": 6.91, "volume_Å3_per_atom": 21.9, "magnetic_order": "antiferromagnetic", "kind_of_order_is_decided_in_this_method": true, "net_moment_μB_per_formula_unit": 0.0, "formation_energy_with_spin_orbit_eV_per_atom": -0.401, "band_gap_with_spin_orbit_eV": 0.0, "states_at_fermi_level_with_spin_orbit_per_eV_per_atom": 0.29, "dimensions_of_bonding": 2, "is_polar": false, "nearest_neighbours_Å": {"Ni–Te": 2.49, "Ni–V": 2.59}, "neighbours": {"Ni": "4 Te (3 at 2.49 and 1 at 2.53 Å), 1 Ni at 2.54 Å and 4 V (2 at 2.59 and 2 at 2.86 Å)", "V": "4 Ni (2 at 2.59 and 2 at 2.86 Å), 6 Te (2 at 2.75, 2 at 2.77 and 2 at 3.12 Å) and 3 V (2 at 3.12 and 1 at 3.35 Å) [VTe₆ octahedron, uneven bonds, angles 78 to 105°]", "Te1": "2 Ni at 2.49 Å (111° apart) and 2 V at 2.77 Å", "Te2": "2 Ni at 2.49 and 2.53 Å and 4 V (2 at 2.75 and 2 at 3.12 Å)"}, "lowest_mixture_of_other_formulas": [{"formula": "NiTe", "space_group": "R3m", "share_of_atoms": 0.5, "formation_energy_eV_per_atom": -0.208, "structure_is_by_analogy": true}, {"formula": "VTe", "space_group": "P6_3/mmc", "share_of_atoms": 0.5, "formation_energy_eV_per_atom": -0.633, "structure_is_from": "the Materials Project"}], "energy_above_that_mixture_meV_per_atom": 13}, "structure": {"cell": {"a": 7.847, "b": 14.568, "c": 6.131}, "sites": [["Ni", "8f", 0, 0.0602, 0.1503], ["V", "8d", 0.2868, 0, 0], ["Te", "8e", 0.25, 0.157, 0.25], ["Te", "8f", 0, 0.1057, 0.7517]], "relaxed_in": "r²SCAN+rVV10", "before_relaxation": {"source": "a calculated one from the Alexandria database", "space_group": "P2_1/c", "cell": {"a": 8.428, "b": 6.184, "c": 7.802, "beta": 115.87}, "sites": [["Ni", "4e", 0.1085, 0.1449, 0.0535], ["V", "4e", 0.0178, 0.5213, 0.8051], ["Te", "4e", 0.2098, 0.7399, 0.1339], ["Te", "4e", 0.298, 0.2485, 0.3949]]}}, "notes_on_the_results": {"notes": ["DFT reaches this structure both by itself and after a learned potential has taken the relaxation's first steps. No distortion of lower symmetry was looked for, except any that an order of spins or orbitals brings, so the crystal may be unstable against one.", "The states at the Fermi level are averaged over about 0.1 eV. Its bands overlap so little that this average may be what gives it most of them, so they and the Sommerfeld coefficient are only rough.", "The crystal's relaxation began in space group P2_1/c with 16 atoms in the primitive cell, and ended within 0.03 Å of the higher symmetry of space group Cmce.", "Through its 4 Te, Ni shares faces with 2 V, edges with 1 Ni and 2 V, and corners with 2 Ni (Ni–Te–Ni 111°) and 2 V. Through its 6 Te, V shares faces with 2 Ni and 2 V, edges with 2 Ni and 2 V, and corners with 2 Ni and 4 V (V–Te–V 116°).", "The strongest bonds, judged by their lengths, form layers, and the shortest contact between those is Te–Te at 3.97 Å.", "Another structure of this formula, one built by analogy with a form of TaNiTe₂, in space group Pmna, is level with the crystal, and has nearly the same volume.", "It has no gap, as the valence and conduction bands overlap, by at least 0.18 eV.", "With spin–orbit coupling it has no gap, as the valence and conduction bands overlap by at least 0.18 eV. Without it there is none, as they overlap by at least 0.18 eV. The two overlaps come from different k-points, so a change in them needn't all be the coupling's."]}, "run_times": {"relaxation_and_ground_state": ["The learned potential PET-OMat, first guess at the structure, which DFT may not use (16 atoms): 8 s on 4 vCPUs (AMD EPYC).", "r²SCAN+rVV10 single point (16 atoms, 30 k-points, spin-polarised): 32 s on 4 vCPUs (AMD EPYC).", "r²SCAN+rVV10 single point, 63 runs: from 10 s (16 atoms, 30 k-points, spin-polarised) to 45 s (16 atoms, 90 k-points, spin-polarised, light settings) on 16 vCPUs, summing to 26 min.", "r²SCAN+rVV10 relaxation, 8 runs (spin-polarised): from 21 s (16 atoms, 48 k-points, 5 steps) to 1.9 min (32 atoms, 60 k-points, 9 steps) on 16 vCPUs (AMD EPYC), summing to 8.6 min.", "r²SCAN+rVV10 single point with band energies, 2 runs (32 atoms, 128 k-points, spin-polarised): 85 s (bands at 14 k-points) and 2.8 min (bands at 110 k-points) on 16 vCPUs (AMD EPYC).", "r²SCAN+rVV10 single point with density of states (32 atoms, 24 k-points, 192-point k-mesh for the density of states, spin-polarised): 63 s on 16 vCPUs (AMD EPYC).", "r²SCAN+rVV10+SOC single point with density of states (32 atoms, 24 k-points, 192-point k-mesh for the density of states): 6.7 min on 16 vCPUs (Intel Xeon).", "r²SCAN+rVV10+SOC single point with band energies (32 atoms, 24 k-points, bands at 14 k-points): 2.3 min on 16 vCPUs (AMD EPYC).", "Together these used 13 vCPU-hours."]}}